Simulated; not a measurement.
{"formula": "NaTeBr4", "space_group": "Cccm", "property": "optical response and colour of a metal", "method": {"name": "r²SCAN+rVV10", "program": "dft", "known_error": "In our tests on 21 metals, its reflectance near 633 nm missed the measured one by 4 percentage points in the median, but by 19 to 28 in copper, TiN and AuAl₂, and in an earlier test by 38 in VN."}, "notes": ["The spectrum is that of independent particles, without local fields or spin–orbit coupling. The free electrons' damping isn't calculated, but taken as 0.1 eV. The transitions between bands are smeared by 0.1 eV, and their lifetimes, which would smooth peaks and dips, are left out.", "The lowest plasmon is taken as the first energy at which ε₁ rises through zero with an ε₂ under 2, or under 5 if that zero is sharp. The strongest peak of energy loss can lie far higher."], "caution": "The crystal's structure or ground state is in some doubt; see the notes after the results.", "structure": {"cell": {"a": 7.995, "b": 11.521, "c": 8.18}, "sites": [["Na", "4a", 0, 0, 0.25], ["Te", "4e", 0.25, 0.25, 0], ["Br", "8h", 0, 0.2528, 0.25], ["Br", "8l", 0.2435, 0.4849, 0]], "relaxed_in": "r²SCAN+rVV10", "starting_structure": "a calculated one from the Alexandria database"}, "values": {"unscreened_plasma_energy_of_free_electrons_eV": 4.29, "least_unscreened_plasma_energy_over_polarisations_eV": 0.16, "polarisation_of_plasmon_and_onset": "along c", "lowest_plasmon_eV": 3.6, "interband_onset_eV": null, "width_of_clear_window_above_plasmon_eV": 0.0, "reflectance_percent": {"450 nm": 30, "550 nm": 32, "633 nm": 47, "650 nm": 50}, "permittivity_at_633_nm": {"ε1": 0.58, "ε2": 1.6}, "interband_ε2": {"0.5 eV": 13, "0.75 eV": 2.7, "1 eV": 0.95, "1.25 eV": 0.36, "1.5 eV": 0.2, "2 eV": 1.4, "3 eV": 1.7, "5 eV": 2.5}, "colour_CIELAB": {"L*": 66, "a*": 10, "b*": 8, "C*": 13}, "sunlight_absorbed_by_an_opaque_piece_percent": 47, "daylight_through_a_10_nm_film_percent": 69, "width_of_hyperbolic_range_eV": 1.81, "absorption_of_a_small_sphere_in_water_um2_per_um3": {"400 to 700 nm": 45, "700 to 1350 nm": 7.4}, "mean_interband_ε2_from_800_to_2500_nm": 2.3}, "ground_state": {"method": "r²SCAN+rVV10", "program": "dft", "energy_above_hull_meV_per_atom": 47, "magnetic_order": "none"}, "notes_on_the_results": {"notes": ["A reflectance is a flat surface's at normal incidence, and the colour is that of its mirror reflection in daylight. They and ε are means over polarisations. The film is free-standing, and the sunlight is AM1.5G. The sphere is far smaller than the wavelength, and a value for a range is a mean over photon energy.", "The crystal is so anisotropic that the film is calculated from the whole tensor of ε, and not from its mean. The film's value is the daylight that passes through flat grains which are much wider than the wavelength, averaged over all their orientations, for unpolarised light that falls face on. A single crystal 10 nm thick would pass 58 to 78%, depending on its orientation. A film whose grains are far smaller than its thickness would pass 69%, by Bruggeman's effective medium. We haven't tested either model of the grains against a measured film, and grains of a size between them can give a value outside both.", "The free electrons' plasma energy is 4.29 eV (5.2 along a, 0.2 along b and 5.3 along c). The plasmon is given for light polarised along c, where the crystal conducts best. With the transitions between bands, the lowest plasmon lies at 3.60 eV, where that polarisation's ε₁ rises through zero and ε₂, with the free electrons' part, is 1.4. By axis, the lowest plasmons are: 3.52 eV along a, 6.14 eV along b and 3.60 eV along c.", "Up to 8 eV, the mean ε₂ of the transitions between bands has local peaks of 16 at 0.4 eV, 2.2 at 2.5 eV and 7.9 at 4.0 eV. For light polarised along c, the ε₂ of the transitions between bands is already over 1 at 0.3 eV, the lowest energy that is looked at, so no onset is given. But it falls under 1 higher up. Counting only energies below 5 eV, it stays there longest from 1.05 eV, and that stretch ends at 1.80 eV. It is over 1 at the plasmon, so no clear window, in which it would stay under 1, opens there.", "At 633 nm, by axis, ε is −2.6 + 2.0i along a, 7.4 + 0.70i along b and −3.1 + 2.1i along c. Depending on the polarisation, it reflects 57% along a, 22% along b and 61% along c, a contrast of 40 points by the unrounded values.", "Between 0.5 and 5 eV, a small sphere of it in water absorbs with its most prominent peak at 1.83 eV, where its cross-section for each volume is 80 μm² per μm³ and ε is −3.6 + 1.5i for the polarisation that absorbs most. The sphere's plasmon needs ε₁ near −3.5 and a small ε₂.", "From 0.3 eV, the lowest energy that is looked at, to 2.11 eV the crystal is hyperbolic: ε₁ is negative for one polarisation and positive for another, and in both larger in size than ε₂. The loss matters least at 1.40 eV, where ε is −11 + 1.3i along a, 6.6 + 0.01i along b and −12 + 1.3i along c. Its upper end is set by the negative ε₁, and just beyond it ε is −2.2 + 2.2i along c. The next widest such range is from 5.21 to 5.94 eV.", "The remaining notes are on the crystal's structure and ground state.", "In our runs, under 1% of the halogen-rich crystals that began from a measured structure were metals without moments. So the real crystal may distort, split its valences or take moments, and have a gap, though HSE06 seldom opened one in such a metal's own structure."]}, "run_times": {"this_property": ["r²SCAN+rVV10 single point with independent-particle optics (12 atoms, 180 k-points, 45-point k-mesh for the optics, 155 bands, k·p interpolation between the k-points): 55 s on 16 vCPUs (Intel Xeon)."]}}